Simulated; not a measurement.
{"formula": "SrAgFe2Cl8", "space_group": "C2/m", "property": "orbital make-up of the electronic states", "method": {"name": "r²SCAN+U+rVV10 (U = 2.5 eV on Fe), with Löwdin's projections of the states", "program": "our DFT code", "known_error": "In our tests on eleven compounds of Cr to Ni, VASP's U, which acts on other orbitals than our DFT code's, gave the d states 1 to 9 points more of the valence edge, in one made the lowest empty state another band's, and moved the d states' centre up by up to 0.4 eV and the anion's p down by up to 0.6 in the five where those were compared, while another choice of orbitals often changes a share by 10 to 60% of itself."}, "notes": ["Our DFT code projects the states on free atoms' orbitals, made orthogonal by Löwdin's method, and our own script averages over energy, so counts and shares are approximate.", "A shell's centre is the mean energy of the middle 80% of its filled states, over all its element's atoms, and its marks are the means around their 10% and 90% points. Its count includes its share of the bonds, so a formally empty shell has one too.", "Energies are from the valence-band top, and states are counted down to −12 eV, or −17 for Cl 3p. A shell may have gaps between its marks, so its centre is a mean and needn't be a level. Weight in a distant band can pull a mark far out, and the centre too.", "The U lowers the filled states of the shell that it acts on and raises the empty ones, so these figures depend on its size.", "The shares of the highest filled and the lowest empty state are means over any states that are degenerate with them. Those within 0.3 eV can differ, since a flatter band nearby can outweigh that state.", "The rest of the states lies in shells that aren't named, such as most elements' outer s, or in no orbital, as between the atoms. Most metals' empty p shells aren't projected on, so their neighbours' counts and shares take in part of that weight.", "The empty d shell of Sr is projected on for the shares, and not for the counts.", "The d shell of Sr is wide enough to take in part of the neighbours' states, so its weight in the filled states can be too high.", "The remaining notes are on the crystal's structure and ground state.", "In our tests on five chlorides and bromides, the gap in r²SCAN with a U was up to 1.5 eV too narrow.", "r²SCAN+U+rVV10 can choose the wrong magnetic order, or give one to a crystal that really has none.", "With a U, an order of the d orbitals can distort a crystal far more than it really does."], "caution": "The crystal's structure or ground state is in some doubt; see the notes after the results.", "values": {"filled_shells": {"Ag 4d": {"electrons_per_atom": 9.9, "centre_eV": -2.19, "lower_mark_eV": -3.9, "upper_mark_eV": -0.8}, "Fe 3d": {"electrons_per_atom": 6.0, "centre_eV": -5.21, "lower_mark_eV": -7.7, "upper_mark_eV": -1.3}, "Cl 3p": {"electrons_per_atom": 5.6, "centre_eV": -3.07, "lower_mark_eV": -4.7, "upper_mark_eV": -1.6}}, "shares_within_0.3_eV_of_the_valence_band_top_percent": {"Fe 3d": 70, "Cl 3p": 24, "Ag 4d": 4, "Sr 4d": 1, "the rest": 1}, "shares_within_0.3_eV_of_the_conduction_band_bottom_percent": {"Fe 3d": 78, "Cl 3p": 18, "Ag 4d": 1, "Sr 4d": 1, "the rest": 3}, "shares_of_the_highest_filled_state_percent": {"Fe 3d": 63, "Cl 3p": 28, "Ag 4d": 8, "Sr 4d": 1, "the rest": 1}, "shares_of_the_lowest_empty_state_percent": {"Fe 3d": 76, "Cl 3p": 19, "Ag 4d": 2, "Sr 4d": 1, "the rest": 3}}, "structure": {"cell": {"a": 19.36, "b": 7.481, "c": 10.397, "beta": 120.26}, "sites": [["Ag", "2a", 0, 0, 0], ["Ag", "2d", 0, 0.5, 0.5], ["Sr", "4i", 0.2405, 0, 0.2585], ["Fe", "4i", 0.123, 0, 0.7496], ["Fe", "4i", 0.3938, 0, 0.7669], ["Cl", "4i", 0.0092, 0, 0.7441], ["Cl", "4i", 0.2362, 0, 0.9677], ["Cl", "4i", 0.2686, 0, 0.5503], ["Cl", "4i", 0.496, 0, 0.2568], ["Cl", "8j", 0.1146, 0.2534, 0.1027], ["Cl", "8j", 0.1255, 0.2399, 0.6227]], "relaxed_in": "r²SCAN+U+rVV10 (U = 2.5 eV on Fe)", "starting_structure": "a calculated one from the Alexandria database"}, "ground_state": {"method": "r²SCAN+U+rVV10", "program": "our DFT code", "energy_above_hull_meV_per_atom": 85, "magnetic_order": "antiferromagnetic"}, "notes_on_the_results": {"notes": ["The remaining notes are on the crystal's structure and ground state.", "The crystal's relaxation began in space group P-3m1 with 12 atoms in the primitive cell, and didn't keep that symmetry.", "Against the structure on which the magnetic orders were first compared, the lowest one's relaxation shifts atoms by up to 0.24 Å.", "The electrons with a U may settle in several states, and this is the lowest that a search found in this cell."]}, "run_times": {"this_property": ["Our DFT code, r²SCAN+U+rVV10 single point with density of states, 2 runs (24 atoms, 100 k-points, 448-point k-mesh for the density of states, spin-polarised): 19 min each on 16 vCPUs (Intel Xeon).", "Of these, the runs added for the analysis of the shells (methods run: r²SCAN+U+rVV10) used 5.1 vCPU-hours.", "Of these, the runs added for the analysis of the band edges (methods run: r²SCAN+U+rVV10) used 4.9 vCPU-hours.", "A calculation may also rest on runs that weren't added for it."]}}